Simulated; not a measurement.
{"formula": "VWMn2", "space_group": "P4/mmm", "property": "plasma frequency and Fermi velocity", "method": {"name": "r²SCAN", "program": "The DFT code and BoltzTraP2 26.3.1", "known_error": "In our tests on 28 metals, its plasma frequencies missed the measured ones by 13% in the median and were mostly too high, most of all in the magnets Fe and FeSn, at 1.7 and 2.6 times the measured."}, "notes": ["BoltzTraP2 interpolated the bands from 354 irreducible k-points. The sums over the Fermi surface are at 300 K, without spin–orbit coupling. The plasma frequency is Drude's, unscreened. All electrons are taken to have one mean free path λ, which isn't calculated. Correlations that make electrons heavier are left out.", "These are the figures of the magnetic order that is given, and can change much with that order.", "The remaining notes are on the crystal's structure and ground state.", "r²SCAN can give a metal moments that are too large, or that the real one lacks, and can choose the wrong order."], "values": {"plasma_frequency_eV": 5.18, "rms_fermi_velocity_1e5_m_per_s": 4.18, "resistivity_times_mean_free_path_1e-16_ohm_m2": 8.32, "lowest_plasma_frequency_eV": 4.82, "highest_plasma_frequency_eV": 5.35, "resistivity_times_mean_free_path_along_best_axis_1e-16_ohm_m2": 7.73, "resistivity_times_mean_free_path_along_worst_axis_1e-16_ohm_m2": 9.81, "spin_polarisation_of_current_percent": 13}, "structure": {"cell": {"a": 2.957, "c": 6.141}, "sites": [["V", "1a", 0, 0, 0], ["W", "1b", 0, 0, 0.5], ["Mn", "2h", 0.5, 0.5, 0.2402]], "relaxed_in": "r²SCAN", "starting_structure": "a calculated one from the Alexandria database"}, "ground_state": {"method": "r²SCAN", "program": "dft", "energy_above_hull_meV_per_atom": 157, "magnetic_order": "ferrimagnetic"}, "notes_on_the_results": {"notes": ["The plasma frequency is 5.35 eV in the ab plane and 4.82 along c, with a root mean square of 5.18.", "The resistivity times λ is 7.73 × 10⁻¹⁶ Ω m² in the ab plane and 9.81 along c, with a harmonic mean of 8.32.", "The mean plasma frequency is 3.89 eV for the majority spin and 3.42 eV for the minority spin, which add in squares. In these sums the two spins have 0.59 and 0.20 states per eV and atom, with root-mean-square velocities of 3.64 and 5.46 × 10⁵ m/s. With one relaxation time, the current's spin polarisation is 13%, in favour of the majority spin."]}, "run_times": {"this_property": ["r²SCAN single point with band energies (4 atoms, 3,872 k-points, bands at 135 k-points, spin-polarised): 32 s on 4 vCPUs (Intel Xeon).", "r²SCAN single point with band energies, 2 runs (4 atoms, 3,872 k-points, spin-polarised): 7 s (bands at 354 k-points) and 16 s (bands at 320 k-points) on 16 vCPUs.", "BoltzTraP2, band interpolation and Boltzmann transport, 2 runs (4 atoms): 11 s (10 bands, 135 irreducible k-points) and 16 s (11 bands, 354 irreducible k-points) on 4 vCPUs.", "Together these used 10 vCPU-minutes."]}}